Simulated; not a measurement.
{"formula": "Cs2Hg2CrBr4", "space_group": "I4/mmm", "property": "magnetic ground state among collinear orders", "method": {"name": "r²SCAN+rVV10", "program": "dft", "known_error": "On insulators without a U in our tests, it told rightly whether a magnet has a net moment or is an antiferromagnet in 124 of 135, missed measured ordered moments by 0.4 μB on average, and gave an order to 9 of 22 that really have none. Its competing phases and elements may have used any of our builds. Put on one zero, their energies agreed within 0.13 meV per atom in nine of ten, but about one magnetic run in fifty ended in another state."}, "notes": ["The moments are spins alone, and a site's is that within a sphere whose radius is about 0.4 of its atom's shortest bond.", "The values with spin–orbit coupling rest on a further run, with no atom moved and the spins started along c. All the others leave it out.", "Without a U, the gap in r²SCAN+rVV10 of a compound with moments on an open d shell can be several times too narrow."], "caution": "Some of these results are doubtful; see the notes after them.", "structure": {"cell": {"a": 8.074, "c": 9.134}, "sites": [["Cs", "4d", 0, 0.5, 0.25], ["Hg", "4e", 0, 0, 0.3245], ["Cr", "2a", 0, 0, 0], ["Br", "8h", 0.2218, 0.2218, 0]], "relaxed_in": "r²SCAN+rVV10", "starting_structure": "a calculated one from the Alexandria database"}, "values": {"magnetic_order": "antiferromagnetic", "kind_of_order_is_decided_in_this_method": true, "net_moment_μB_per_formula_unit": 0.0, "site_moments_μB": {"Cr": [3.44, -3.44]}, "with_spin_orbit": {"sizes_of_spin_moments_μB": {"Cr": 3.43}}, "without_it_on_the_same_k_points": {"sizes_of_spin_moments_μB": {"Cr": 3.44}}, "list_of_orders": [{"order": "the ground state's order (spins opposed in 1/4 of the Cr–Cr pairs at 7.31 Å)", "energy_meV_per_magnetic_atom": -15.7}, {"order": "parallel spins", "energy_meV_per_magnetic_atom": 0}, {"order": "spins opposed in half of the Cr–Cr pairs at 7.31 Å", "energy_meV_per_magnetic_atom": 7.3}, {"order": "spins opposed in all of the Cr–Cr pairs at 7.31 Å", "energy_meV_per_magnetic_atom": 14.2}]}, "ground_state": {"method": "r²SCAN+rVV10", "program": "dft", "energy_above_hull_meV_per_atom": 30}, "notes_on_the_results": {"notes": ["By their coarse meshes of k-points, the list's energies can be several meV off.", "Spins are opposed in 1/4 of the Cr–Cr pairs at 7.31 Å and in 1/4 at 8.07 Å. The spins form (101) layers 6.0 Å apart, two up and two down. With its spins parallel, the net moment is 4.00 μB per formula unit, which counts the spin outside the spheres too.", "This is the lowest state found from four collinear starts. The list's distances and energies, per Cr, are from rougher runs with fewer k-points, on the structure relaxed from parallel spins. With the full k-points, and relaxed only where that promised a gain, this state lies 15.6 meV per Cr below parallel spins. Relaxing this order promised next to no gain, so its structure is the one to which the parallel start relaxed."]}}